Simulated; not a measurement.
{"formula": "GdTc4Ge2", "space_group": "Cmmm", "property": "relaxed structure and formation energy", "method": {"name": "r²SCAN", "program": "dft", "known_error": "On alloys and other crystals with few anions or none in our tests, it missed measured formation enthalpies by 0.05 eV per atom and volumes by 1.5% on average. Its competing phases and elements may have used any of our builds. Put on one zero, their energies agreed within 0.13 meV per atom in nine of ten, but about one magnetic run in fifty ended in another state."}, "notes": ["A learned potential took the relaxation's first steps, and DFT finished it. No distortion of lower symmetry was looked for, except any that an order of spins or orbitals brings, so the crystal may be unstable against one.", "The hull is built from a list of measured and predicted phases of these elements, in the same method. Most of those were relaxed by a learned potential and then loosely by DFT, which in a few left the potential's cell as it was.", "In our tests the cohesive energies of 22 transition metals missed by 0.4 eV per atom on average, and a compound carries its elements' errors in proportion.", "The density takes Tc's mass number as 98.", "The states at the Fermi level are averaged over about 0.1 eV.", "A label such as Tc1 counts that element's sites, in the structure's order.", "The formation energy is relative to ferromagnetic hcp Gd, hcp Tc and diamond Ge.", "Our list of phases has no other structure of this formula, so none was compared.", "Technetium has no stable isotope, so this crystal is radioactive.", "r²SCAN can choose the wrong magnetic order in a metal."], "caution": "Some of these results are doubtful; see the notes after them.", "structure": {"cell": {"a": 4.129, "b": 14.201, "c": 4.101}, "sites": [["Gd", "2a", 0, 0, 0], ["Tc", "4i", 0, 0.301, 0], ["Tc", "4j", 0, 0.1958, 0.5], ["Ge", "4j", 0, 0.412, 0.5]], "relaxed_in": "r²SCAN", "before_relaxation": {"source": "a guess, made by putting other elements into another crystal's structure, and relaxing or resizing it with learned potentials", "space_group": "Cmmm", "cell": {"a": 4.096, "b": 14.387, "c": 4.069}, "sites": [["Gd", "2a", 0, 0, 0], ["Tc", "4i", 0, 0.3023, 0], ["Tc", "4j", 0, 0.194, 0.5], ["Ge", "4j", 0, 0.4122, 0.5]]}}, "values": {"formation_energy_eV_per_atom": -0.433, "energy_above_hull_meV_per_atom": 0, "cohesive_energy_eV_per_atom": 5.69, "band_gap_eV": 0.0, "states_at_fermi_level_per_eV_per_atom": 0.66, "unenhanced_sommerfeld_coefficient_mJ_per_K2_per_mol_of_atoms": 1.55, "density_g_per_cm3": 9.59, "volume_Å3_per_atom": 17.18, "magnetic_order": "antiferromagnetic", "kind_of_order_is_decided_in_this_method": false, "net_moment_μB_per_formula_unit": 0.0, "dimensions_of_bonding": 3, "is_polar": false, "nearest_neighbours_Å": {"Ge–Ge": 2.5, "Tc–Tc": 2.52, "Gd–Ge": 3.17}, "neighbours": {"Gd": "8 Ge at 3.17 Å and 8 Tc (4 at 3.45 and 4 at 3.50 Å)", "Tc1": "8 Tc (2 at 2.52, 2 at 2.54 and 4 at 2.91 Å), 2 Ge at 2.59 Å and 2 Gd at 3.50 Å [distorted cuboctahedron]", "Tc2": "8 Tc (2 at 2.54, 2 at 2.58 and 4 at 2.91 Å), 2 Ge at 2.57 Å and 2 Gd at 3.45 Å [1 more Ge at 3.07 Å]", "Ge": "1 Ge at 2.50 Å, 4 Tc (2 at 2.57 and 2 at 2.59 Å) and 4 Gd at 3.17 Å [1 more Tc at 3.07 Å]"}, "lowest_mixture_of_other_formulas": [{"formula": "Gd2Tc3Ge4", "space_group": "P2_1/c", "share_of_atoms": 0.643, "formation_energy_eV_per_atom": -0.558, "structure_is_by_analogy": true}, {"formula": "Tc", "share_of_atoms": 0.357}], "energy_above_that_mixture_meV_per_atom": -74}, "notes_on_the_results": {"notes": ["The relaxed crystal is itself among the listed phases, one built by analogy with a form of PrTc₄Ge₂.", "The magnetic order is undecided, since the lowest states are too close to rank with confidence."]}, "run_times": {"relaxation_and_ground_state": ["The learned potential PET-OMat, first guess at the structure, which DFT may not use (7 atoms): 11 s on 4 vCPUs (AMD EPYC).", "r²SCAN single point, 6 runs (spin-polarised): from 11 s (7 atoms, 72 k-points) to 44 s (14 atoms, 135 k-points, light settings) on 4 vCPUs (Intel Xeon), summing to 2.1 min.", "r²SCAN single point, 5 runs (spin-polarised): from 9 s (14 atoms, 144 k-points, light settings) to 36 s (14 atoms, 384 k-points) on 16 vCPUs, summing to 79 s.", "r²SCAN relaxation (7 atoms, 336 k-points, spin-polarised, 6 steps): 28 s on 16 vCPUs (Intel Xeon).", "r²SCAN single point with band energies (14 atoms, 384 k-points, bands at 168 k-points, spin-polarised): 80 s on 16 vCPUs (Intel Xeon).", "Together these used 59 vCPU-minutes."]}}